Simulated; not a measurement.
{"formula": "Ca3Sb4", "space_group": "Fdd2", "property": "Mössbauer parameters", "of": {"nucleus": "121Sb"}, "method": {"name": "r²SCAN+rVV10", "program": "dft", "known_error": "In our tests its isomer shifts missed 16 measured ones by 0.5 mm/s on average, and its quadrupole couplings missed 83 measured ones of various elements, three of them Sb's, by 10% in the median."}, "notes": ["The parameters are for atoms at rest. Velocities are for the γ ray of 37.13 keV. The coupling is eQVzz, for the ground level's tabulated quadrupole moment Q of −543 mb (Stone, IAEA, INDC(NDS)-0833, 2021). A site's number counts its element's sites in the structure's order.", "The isomer shift is against InSb, from the density at the nucleus by a straight line that is fitted to the measured shifts of 16 sites. In our tests that line put InSb itself at +0.47 mm/s, and not at zero. How well it ranks similar crystals hasn't been tested.", "Spin–orbit coupling is left out, which can move the gradients at and beside Sb. In our tests it moved some heavy elements' by next to nothing, and Bi's in Bi₂Se₃ by over half."], "values": {"sites": {"Sb1": {"isomer_shift_mm_per_s": 0.28, "quadrupole_coupling_mm_per_s": -18.33, "Vzz_1e21_V_per_m2": 41.8, "asymmetry": 0.17, "Vzz_axis": "towards a neighbouring Sb"}, "Sb2": {"isomer_shift_mm_per_s": -1.24, "quadrupole_coupling_mm_per_s": 20.35, "Vzz_1e21_V_per_m2": -46.4, "asymmetry": 0.48, "Vzz_axis": "at 87° to its shortest bond (to Sb)"}}, "mean_isomer_shift_mm_per_s": -0.48}, "structure": {"cell": {"a": 15.483, "b": 17.944, "c": 5.968}, "sites": [["Ca", "8a", 0, 0, 0], ["Ca", "16b", 0.0118, 0.1759, 0.3489], ["Sb", "16b", 0.08, 0.3451, 0.3481], ["Sb", "16b", 0.0878, 0.4703, 0.0126]], "relaxed_in": "r²SCAN+rVV10", "starting_structure": "a calculated one, made by putting other elements into a structure from the Materials Project or the Crystallography Open Database and relaxing it with the learned potential PET-OMat"}, "ground_state": {"method": "r²SCAN+rVV10", "program": "dft", "energy_above_hull_meV_per_atom": 29, "magnetic_order": "none"}, "notes_on_the_results": {"notes": ["By Löwdin's projections, Sb1's valence shell holds 1.63 s and 3.91 p electrons, of which the p orbital along the axis of Vzz holds 1.00 electrons, and the two across it 1.46 each on average; Sb2's valence shell holds 1.69 s and 3.53 p electrons, of which the p orbital along the axis of Vzz holds 1.52 electrons, and the two across it 1.01 each on average. These counts move charge from anions to cations, so they compare only between sites with like neighbours, and to about 0.03 electron. In our tests such counts followed large changes of a gradient, but not always those of about 10%. In a few test crystals an s electron was worth about −19 mm/s of shift, and a p electron +1."]}, "run_times": {"this_property": ["r²SCAN+rVV10 single point with electric field gradients, 2 runs (14 atoms): 44 s (648 k-points) and 45 s (324 k-points) on 16 vCPUs.", "r²SCAN+rVV10 single point (14 atoms, 324 k-points): 55 s on 16 vCPUs (AMD EPYC).", "Together these used 38 vCPU-minutes."]}}